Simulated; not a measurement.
{"formula": "Tl2VBr6", "space_group": "C2/m", "property": "magnetic ordering temperature, exchange couplings and magnons", "method": {"name": "r²SCAN+U+rVV10 (U = 1 eV on V) fit to collinear orders' energies, with a classical Monte Carlo", "program": "The DFT code and UppASD 6.0.2", "known_error": "On oxides and fluorides with a U it was mostly too low, and came within a quarter of the measured ordering temperature for 7 of 9 in our first test but only 1 of 11 in a second, where it gave 0.1 to 2 times the measured one, and it was far too high for a ferromagnetic iodide."}, "notes": ["These values belong to the calculated collinear order, which may well not be the real one, and another order would have others.", "The couplings are from the energies of collinear orders, with the relaxed crystal held. 11 runs were made, in cells of up to 72 atoms. The k-meshes have 12 to 27 points.", "The Curie–Weiss temperature is much rougher than an ordering temperature, and can have the wrong sign where couplings compete.", "A coupling's neighbours are the number of such pairs that an atom of its first site has, on average.", "With the same couplings, quantum spins S would have mean-field and Curie–Weiss temperatures (S + 1)/S times as large as these classical ones.", "With a U the couplings and magnons may still be too strong. Classical spins order too low, which can hide that in the temperature.", "An element's sites are numbered as they come in the structure.", "The values leave out spin–orbit coupling.", "The remaining notes are on the crystal's structure and ground state.", "The crystal's structure is within 0.1 Å of space group I4/m.", "In our tests on five chlorides and bromides, the gap in r²SCAN with a U was up to 1.5 eV too narrow.", "r²SCAN+U+rVV10 can choose the wrong magnetic order, or give one to a crystal that really has none.", "A U can give moments to a compound with one d electron that really has none, as it does the metal SrVO₃, and VO₂, whose ions really pair.", "With a U, an order of the d orbitals can distort a crystal far more than it really does."], "caution": "The crystal's structure or ground state is in some doubt; see the notes after the results.", "values": {"curie_temperature_K": 7.0, "mean_field_temperature_K": 9.9, "curie_weiss_temperature_K": 9.9, "model_keeps_the_order": true, "magnon_bandwidth_meV": 13, "spin_wave_stiffness_meV_Å2": 35, "exchange_stiffness_pJ_per_m": 0.05, "mean_spins_with_what_they_induce_μB": {"V1": 1.0, "V2": 1.0}, "chief_couplings": [{"pair": "V1–V2", "distance_Å": 6.99, "neighbours": 2, "J_meV": 0.37}, {"pair": "V1–V2", "distance_Å": 6.99, "neighbours": 2, "J_meV": 0.33}, {"pair": "V1–V2", "distance_Å": 7.29, "neighbours": 4, "J_meV": 0.47}, {"pair": "V1–V1", "distance_Å": 7.31, "neighbours": 4, "J_meV": -0.19}, {"pair": "V2–V2", "distance_Å": 7.31, "neighbours": 4, "J_meV": -0.18}]}, "structure": {"cell": {"a": 9.917, "b": 10.752, "c": 9.853, "beta": 90.04}, "sites": [["Tl", "8j", 0.2488, 0.2505, 0.2506], ["V", "2a", 0, 0, 0], ["V", "2d", 0, 0.5, 0.5], ["Br", "4g", 0, 0.234, 0], ["Br", "4h", 0, 0.2661, 0.5], ["Br", "4i", 0.0418, 0, 0.7539], ["Br", "4i", 0.2447, 0, 0.044], ["Br", "4i", 0.2547, 0, 0.4591], ["Br", "4i", 0.4577, 0, 0.7461]], "relaxed_in": "r²SCAN+U+rVV10 (U = 1 eV on V)", "starting_structure": "a calculated one from the Alexandria database"}, "ground_state": {"method": "r²SCAN+U+rVV10", "program": "dft", "energy_above_hull_meV_per_atom": 17, "magnetic_order": "ferromagnetic", "kind_of_order_is_decided_in_this_method": false}, "notes_on_the_results": {"notes": ["They are fitted to E = −Σ J e·e over pairs of unit vectors, so a positive J favours parallel spins. There are 5 couplings, out to 7.3 Å, which take in those of longer bonds. The fit misses the energies by 0.01 meV per spin, where those energies span 3.3 meV per spin.", "All of one atom's couplings add up to: V1 +2.53, V2 +2.58 meV.", "In the model this order is stable against every small turn, so no spiral, canting or other order lies lower.", "The magnons are from linear spin-wave theory without anisotropy. Their stiffness is the geometric mean of three principal values that run from 16 to 80 meV Å².", "The remaining notes are on the crystal's structure and ground state.", "The crystal's relaxation began in space group P2_1/c with 18 atoms in the primitive cell, and didn't keep that symmetry.", "The magnetic order is undecided, since the lowest states are too close to rank with confidence.", "The gap depends on the order: in r²SCAN+U+rVV10 and on the same k-points, another state, with opposed spins and no net moment, has a gap that is 0.20 eV wider."]}, "run_times": {"this_property": ["r²SCAN+U+rVV10 single point, 11 runs (spin-polarised): from 20 s (36 atoms, 3×3×3 k-mesh) to 3.5 min (72 atoms, 12 k-points) on 16 vCPUs, summing to 22 min.", "UppASD, classical Heisenberg Monte Carlo temperature scan with the model's ground state and spin waves (4 spins and 24 couplings per cell, supercells of some thousands of spins): 19 s on 16 vCPUs (AMD EPYC).", "Together these used 5.9 vCPU-hours."]}}